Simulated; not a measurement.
{"formula": "CaNiGe2Si", "space_group": "I4mm", "property": "band gap", "method": {"name": "HSE06, without phonons or spin–orbit coupling", "program": "dft", "known_error": "In our tests HSE06 closed several narrow gaps, of up to 0.3 eV, and an optical one of 0.75 eV. A zero can also be false where the real crystal has a lower symmetry."}, "values": {"band_gap_eV": 0.0}, "structure": {"cell": {"a": 4.24, "c": 9.662}, "sites": [["Ca", "2a", 0, 0, 0], ["Ni", "2a", 0, 0, 0.358], ["Ge", "4b", 0, 0.5, 0.247], ["Si", "2a", 0, 0, 0.5875]], "relaxed_in": "r²SCAN", "starting_structure": "a calculated one from the Open Quantum Materials Database"}, "ground_state": {"method": "r²SCAN", "program": "dft", "energy_above_hull_meV_per_atom": 88, "band_gap_eV": 0.0, "magnetic_order": "none"}, "run_times": {"this_property": ["HSE06 single point with band energies (5 atoms, 243 k-points, bands at 6 k-points): 21 s on 16 vCPUs (AMD EPYC)."]}}